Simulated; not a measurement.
{"formula": "Sc4CNS2", "space_group": "P2/m", "property": "Bader charges", "method": {"name": "r²SCAN, with Bader's analysis of the density", "program": "our DFT code", "known_error": "In our tests on over 100 crystals, our DFT code's and VASP's mean charges of an element differed by 0.01 e in the median, and by about 0.3 e at most, in perchlorates, where our DFT code's match a calculation with all the electrons."}, "notes": ["A Bader charge is not an oxidation state: in a salt it's usually smaller, and in an alloy it also counts how the atoms share the space.", "Our own script averages the atoms' charges, and gives any maximum of the density on a bond between two like atoms of a non-metal or metalloid to those atoms.", "Electrons between the atoms, as in an electride, count as an atom's unless the density has a maximum there."], "structure": {"cell": {"a": 5.903, "b": 3.414, "c": 6.171, "beta": 108.62}, "sites": [["Sc", "2m", 0.2632, 0, 0.7945], ["Sc", "2n", 0.2355, 0.5, 0.2081], ["C", "1a", 0, 0, 0], ["N", "1e", 0.5, 0.5, 0], ["S", "1f", 0, 0.5, 0.5], ["S", "1g", 0.5, 0, 0.5]], "relaxed_in": "r²SCAN", "starting_structure": "a calculated one from the Alexandria database"}, "values": {"mean_charges_e": {"Sc": 1.76, "C": -2.21, "N": -1.95, "S": -1.43}, "mean_basin_volumes_Å3": {"Sc": 9.7, "C": 17.6, "N": 15.9, "S": 22.8}}, "ground_state": {"method": "r²SCAN", "program": "our DFT code", "energy_above_hull_meV_per_atom": 24, "magnetic_order": "none"}, "run_times": {"this_property": ["Our DFT code, r²SCAN single point with Bader charges (8 atoms, 756 k-points): 10 s on 16 vCPUs (AMD EPYC)."]}}